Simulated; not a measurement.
{"formula": "InAl7N8", "space_group": "Cm", "property": "a dopant's or impurity's charge states, levels and formation energy", "of": {"defect": "Ta on Al's site", "site": ["Al", "4b", 0.3373, 0.2498, 0.1753]}, "series": ["Guests on Al's site in InAl7N8 (Cm)", "Ta on Al's site in different crystals"], "results": {"r²SCAN": {"method": {"name": "r²SCAN supercell at one k-point, searched from several starting structures in PBEsol, corrected for its size, and set against HSE06's band edges, with the energies of the states that are stable or nearly so from a larger supercell of 128 atoms", "program": "VASP 6.6.1 for the supercells and the alignment of the band edges, and our DFT code for the host's permittivities, gap in HSE06 and competing phases, with our own scripts for the search, the relaxations and the size correction", "known_error": "As it's run here, against 33 measured levels of 4d and 5d metals on a site (21 in Si or Ge), this method was 0.18 eV off on average, or 14% of the gap (35% at worst), and mostly too high, where guessing mid-gap is 26% off. Any that it didn't find in the gap (5) count as at its edge. That passed our mark. The tests of the method as it's run here weren't blind: the calculation, and our rules for which values count, were refined after results on those cases had been seen, though nothing was fitted to them. Formation energies were checked only for 8 interstitial 3d metals in Si, and were 0.43 eV (16%) from measured ones on average, and mostly too low.", "formation_energies": "They are VASP's, all lowered by 0.14 eV, which is our DFT code's difference from it on single points at a charge of +2, each with its own elements. That is because VASP's PAW files here are lighter."}, "values": {"host_band_gap_in_HSE06_eV": 4.53, "stable_charges": [2, 1, 0], "transition_levels": [{"charges": "+2/+1", "above_valence_band_eV": 3.22, "below_conduction_band_eV": 1.31}, {"charges": "+1/0", "above_valence_band_eV": 3.93, "below_conduction_band_eV": 0.6}], "formation_energy_with_fermi_level_at_valence_band_top_eV": {"+2": -2.98, "+1": 0.24, "0": 4.17, "-1": 8.79, "-2": 13.92}, "formation_energy_with_fermi_level_in_mid_gap_eV": 1.55, "growth_for_these_energies": {"chemical_potentials_from_elements_at_0_K_eV": {"Ta": -3.05, "Al": -3.06}, "in_equilibrium_with": ["the phases into which the crystal would decompose, in its place", "elemental In", "solid InN from the Materials Project", "solid Ta₃N₅ from the Materials Project", "solid AlN from the Materials Project"]}, "unpaired_electrons": {"+2": 0, "+1": 1, "0": 2}, "capture_of_a_carrier": {"charge_before": 1, "captures": "hole", "zero_phonon_line_eV": 3.22, "relaxation_energy_eV": 0.93, "mean_phonon_energy_meV": 74, "huang_rhys_factor": 12.5, "classical_barrier_to_nonradiative_capture_eV": 1.41, "emission_peak_if_radiative_eV": 2.29, "emission_width_at_300_K_eV": 0.65}}, "bader_charges": {"method": "Bader's partition of r²SCAN's density in our DFT code, on VASP's structures and spins, in units of e. They are usually much smaller than formal charges.", "by_the_cell's_charge": {"+2": {"guest": 2.55, "atom_that_it_replaces": 2.5, "nearest_neighbours": [{"element": "N", "count": 4, "mean_charge": -2.05, "in_the_perfect_crystal": -2.38}]}, "+1": {"guest": 2.18, "atom_that_it_replaces": 2.5, "nearest_neighbours": [{"element": "N", "count": 4, "mean_charge": -2.12, "in_the_perfect_crystal": -2.38}]}, "0": {"guest": 1.79, "atom_that_it_replaces": 2.5, "nearest_neighbours": [{"element": "N", "count": 4, "mean_charge": -2.18, "in_the_perfect_crystal": -2.38}]}}}, "second_code": {"method": "Our DFT code repeated the stable states in r²SCAN as single points on VASP's structures and spins, with its own PAW files and its own energies of the elements. It then searched each for a lower electronic state, with the spin free and the atoms held. The structures, the band edges, any change in a larger supercell and any hydrogen-like estimate are taken from the first calculation, so those aren't checked.", "levels_above_valence_band": {"(+2/+1)": {"VASP_eV": 3.22, "dft_eV": 3.26, "difference_as_percent_of_the_gap": 1.0}, "(+1/0)": {"VASP_eV": 3.93, "dft_eV": 3.95, "difference_as_percent_of_the_gap": 0.4}}, "formation_energy_from_the_elements_in_mid_gap": {"VASP_eV": 1.7, "dft_eV": 1.56, "difference_as_percent": -8.4}, "search_by_charge": {"+2": "It found no state more than 0.05 eV lower.", "+1": "It found no state more than 0.05 eV lower.", "0": "It found no state more than 0.05 eV lower."}}, "g0w0": {"method": "Our DFT code ran G₀W₀ from r²SCAN, without spin–orbit coupling, on the host's own cell, with a k-mesh of 3×3×3, and on the defect's closed shells, with the supercell's 64 sites and one k-point. A closed shell's quasiparticle gives the level with the atoms held, and our own code corrects that for the cell's size, taking its charge as a point. VASP's energy of the relaxation that follows is added where an electron leaves, and subtracted where one arrives. A level that takes several electrons at once is the mean of its steps. These levels weren't converged in the cell's size or checked against measurements, and a d or f level can depend strongly on the functional from which G₀W₀ starts.", "host's_gap_eV": 5.17, "levels": {"(+2/+1)": {"r²SCAN's_level_as_percent_of_HSE06's_gap": 71, "G₀W₀'s_level_above_its_valence_band_eV": 3.38, "as_percent_of_its_gap": 65, "steps": [{"from_charge": 2, "to_charge": 1, "G₀W₀'s_level_with_the_atoms_held_eV": 4.09, "r²SCAN's_relaxation_energy_eV": 0.73, "change_in_a_larger_supercell_eV": 0.02}]}}}}, "HSE06": {"method": {"name": "HSE06 supercell at one k-point, with the atoms relaxed from where r²SCAN left them after a search in PBEsol, and corrected for its size, with r²SCAN's changes of energy in a larger supercell of 128 atoms", "program": "Our DFT code, after the semilocal runs in VASP 6.6.1, with our own scripts for the search, the relaxations and the size correction", "known_error": "As it's run here, against 33 measured levels of 4d and 5d metals on a site (21 in Si or Ge), this method was 0.12 eV off on average, or 10% of the gap (32% at worst), and mostly too high, where guessing mid-gap is 26% off. Any that it didn't find in the gap (6) count as at its edge. That passed our mark. The tests of the method as it's run here weren't blind: the calculation, and our rules for which values count, were refined after results on those cases had been seen, though nothing was fitted to them."}, "values": {"host_band_gap_eV": 4.54, "stable_charges": [2, 1, 0], "transition_levels": [{"charges": "+2/+1", "above_valence_band_eV": 3.15, "below_conduction_band_eV": 1.39}, {"charges": "+1/0", "above_valence_band_eV": 3.86, "below_conduction_band_eV": 0.68}], "capture_of_a_carrier": {"charge_before": 1, "captures": "hole", "zero_phonon_line_eV": 3.15, "relaxation_energy_eV": 0.89, "mean_phonon_energy_meV": 76, "huang_rhys_factor": 11.6, "classical_barrier_to_nonradiative_capture_eV": 1.44, "emission_peak_if_radiative_eV": 2.26, "emission_width_at_300_K_eV": 0.64}}}, "DD-RSH-CAM": {"method": {"name": "DD-RSH-CAM supercell at one k-point, with the atoms relaxed from where r²SCAN left them after a search in PBEsol, and corrected for its size, with r²SCAN's changes of energy in a larger supercell of 128 atoms", "program": "Our DFT code, after the semilocal runs in VASP 6.6.1, with our own scripts for the search, the relaxations and the size correction", "known_error": "As it's run here, against 31 measured levels of 4d and 5d metals on a site (21 in Si or Ge), this method was 0.17 eV off on average, or 13% of the gap (32% at worst), and mostly too high, where guessing mid-gap is 25% off. Any that it didn't find in the gap (6) count as at its edge. That passed our mark. It gave no value for 2 more. The tests of the method as it's run here weren't blind: the calculation, and our rules for which values count, were refined after results on those cases had been seen, though nothing was fitted to them."}, "values": {"host_band_gap_eV": 5.22, "stable_charges": [2, 1, 0], "transition_levels": [{"charges": "+2/+1", "above_valence_band_eV": 3.63, "below_conduction_band_eV": 1.58}, {"charges": "+1/0", "above_valence_band_eV": 4.34, "below_conduction_band_eV": 0.88}], "capture_of_a_carrier": {"charge_before": 1, "captures": "hole", "zero_phonon_line_eV": 3.63, "relaxation_energy_eV": 0.89, "mean_phonon_energy_meV": 79, "huang_rhys_factor": 11.4, "classical_barrier_to_nonradiative_capture_eV": 2.1, "emission_peak_if_radiative_eV": 2.74, "emission_width_at_300_K_eV": 0.66}}}}, "agreement": "The functionals r²SCAN, HSE06 and DD-RSH-CAM agree that this defect can turn positive (a donor level), and that it is stable at a charge of +2, +1 and 0. A level counts here however deep it is, and needn't dope the crystal. Of the levels that can be compared, (+1/0) differs most: r²SCAN, HSE06 and DD-RSH-CAM put it 87%, 85% and 83% of the way up their gaps, and differ by 4% of the gap. These results aren't independent: the hybrids start from r²SCAN's structures and spins, or from each other's, and try no other charge, and r²SCAN takes HSE06's band edges.", "formation_energy_from_the_elements_in_mid_gap": {"about": "The guest comes from its element at 0 K, and any atom that it replaces returns to its own, so no compound limits their chemical potentials. The Fermi level is in the middle of HSE06's gap, and each method has its own lowest charge there. The elements have r²SCAN's structures and magnetic orders in each method, but for weak moments and moves worth under 0.05 eV, and any change that r²SCAN found in a larger supercell is added in each. Unless it's noted otherwise, the r²SCAN and rev-vdW-DF2 values are VASP's, shifted by our DFT code's difference from it on single points in r²SCAN. The HSE06 value comes from the same code and supercells as its levels, with no dispersion forces. The rev-vdW-DF2 value comes from single points in VASP on r²SCAN's structures and spins, at each charge within 0.5 eV of the lowest in r²SCAN. HSE06's and rev-vdW-DF2's formation energies haven't been checked against measurements. HSE06's value rests on elemental Ta, and a hybrid is poorly suited to a metal with partly filled d bands.", "r²SCAN": {"program": "VASP, shifted towards our DFT code", "charge": 2, "energy_eV": 1.56}, "HSE06": {"program": "our DFT code", "charge": 2, "energy_eV": 1.66, "by_charge_with_fermi_level_at_valence_band_top_eV": {"+2": -2.88, "+1": 0.27, "0": 4.12}}, "rev-vdW-DF2": {"program": "VASP, shifted towards our DFT code", "charge": 2, "energy_eV": 1.82}, "agreement": {"on_the_sign": "they agree", "spread_eV": 0.26, "spread_as_percent_of_the_mean_size": 15}}, "explaining_quantities": {"about": "These are for the first supercell, and the charges that came out stable, except those whose energy is only an estimate. Each functional relaxes from the last one's structure, and stops once it's predicted to gain under 8 meV more (16 in r²SCAN, after its first step), so distances may be a few hundredths of an Å off its own minimum, or still the last one's. One k-point can split bonds that should be equal, by as much as 6% for a soft centre in a narrow gap, and so a splitting of that size doesn't show a real distortion. A guest's move off its site may be false too. Orbitals are Kohn–Sham ones at the supercell's one k-point, which misses the band edges, and count from that functional's own valence-band top with no correction for the cell's charge, so they aren't transition levels. The nearest atoms needn't all be bonded.", "host_band_edges_on_r²SCAN's_structure_with_the_mean_potentials_aligned": {"r²SCAN": {"valence_band_top_eV": 0.0, "conduction_band_bottom_eV": 3.81}, "HSE06": {"valence_band_top_eV": -0.63, "conduction_band_bottom_eV": 3.9}}, "host_static_permittivity_in_r²SCAN_principal_values": [8.3, 8.3, 9.5], "r²SCAN": {"moments_and_shares": "within VASP's atomic spheres", "nearest_atoms_of_the_replaced_atom_Å": {"N": [1.88, 1.89, 1.92, 1.93]}, "by_charge": {"+2": {"no_atom_moved_in_this_functional": true, "nearest_atoms_Å": {"N": [1.93, 1.94, 1.96, 1.97]}, "guest_off_its_site_Å": 0.06, "largest_move_of_a_host_atom_Å": 0.1, "the_cell's_moment_μB": 0, "highest_filled_orbital": {"eV": -0.25, "percent_on_the_guest": 0}, "lowest_empty_orbital": {"eV": 3.49, "percent_on_the_guest": 76}}, "+1": {"nearest_atoms_Å": {"N": [1.97, 2.0, 2.06, 2.06]}, "guest_off_its_site_Å": 0.2, "largest_move_of_a_host_atom_Å": 0.17, "the_cell's_moment_μB": 1, "moment_on_the_guest_μB": 0.55, "highest_filled_orbital": {"eV": 2.71, "percent_on_the_guest": 69}, "lowest_empty_orbital": {"eV": 3.66, "percent_on_the_guest": 78}}, "0": {"nearest_atoms_Å": {"N": [2.06, 2.07, 2.11, 2.16]}, "guest_off_its_site_Å": 0.27, "largest_move_of_a_host_atom_Å": 0.24, "the_cell's_moment_μB": 2, "moment_on_the_guest_μB": 1.12, "highest_filled_orbital": {"eV": 3.14, "percent_on_the_guest": 75}, "lowest_empty_orbital": {"eV": 4.45, "percent_on_the_guest": 34}}}}, "HSE06": {"moments_and_shares": "Hirshfeld's and Voronoi's, in our DFT code", "nearest_atoms_of_the_replaced_atom_Å": {"N": [1.88, 1.89, 1.92, 1.93]}, "by_charge": {"+2": {"nearest_atoms_Å": {"N": [1.92, 1.93, 1.95, 1.96]}, "guest_off_its_site_Å": 0.06, "largest_move_of_a_host_atom_Å": 0.1, "the_cell's_moment_μB": 0, "highest_filled_orbital": {"eV": -0.27, "percent_on_the_guest": 0}, "lowest_empty_orbital": {"eV": 4.51, "percent_on_the_guest": 51}}, "+1": {"nearest_atoms_Å": {"N": [1.96, 1.99, 2.05, 2.05]}, "guest_off_its_site_Å": 0.19, "largest_move_of_a_host_atom_Å": 0.15, "the_cell's_moment_μB": 1, "moment_on_the_guest_μB": 0.62, "highest_filled_orbital": {"eV": 2.96, "percent_on_the_guest": 51}, "lowest_empty_orbital": {"eV": 4.69, "percent_on_the_guest": 52}}, "0": {"nearest_atoms_Å": {"N": [2.05, 2.05, 2.09, 2.15]}, "guest_off_its_site_Å": 0.25, "largest_move_of_a_host_atom_Å": 0.23, "the_cell's_moment_μB": 2, "moment_on_the_guest_μB": 1.25, "highest_filled_orbital": {"eV": 3.42, "percent_on_the_guest": 56}, "lowest_empty_orbital": {"eV": 5.32, "percent_on_the_guest": 9}}}}, "DD-RSH-CAM": {"moments_and_shares": "Hirshfeld's and Voronoi's, in our DFT code", "nearest_atoms_of_the_replaced_atom_Å": {"N": [1.88, 1.89, 1.92, 1.94]}, "by_charge": {"+2": {"nearest_atoms_Å": {"N": [1.93, 1.93, 1.96, 1.96]}, "guest_off_its_site_Å": 0.05, "largest_move_of_a_host_atom_Å": 0.1, "the_cell's_moment_μB": 0, "highest_filled_orbital": {"eV": -0.28, "percent_on_the_guest": 0}, "lowest_empty_orbital": {"eV": 5.4, "percent_on_the_guest": 50}}, "+1": {"nearest_atoms_Å": {"N": [1.96, 2.0, 2.04, 2.05]}, "guest_off_its_site_Å": 0.18, "largest_move_of_a_host_atom_Å": 0.15, "the_cell's_moment_μB": 1, "moment_on_the_guest_μB": 0.64, "highest_filled_orbital": {"eV": 3.02, "percent_on_the_guest": 52}, "lowest_empty_orbital": {"eV": 5.62, "percent_on_the_guest": 50}}, "0": {"nearest_atoms_Å": {"N": [2.05, 2.06, 2.1, 2.15]}, "guest_off_its_site_Å": 0.24, "largest_move_of_a_host_atom_Å": 0.23, "the_cell's_moment_μB": 2, "moment_on_the_guest_μB": 1.3, "highest_filled_orbital": {"eV": 3.43, "percent_on_the_guest": 57}, "lowest_empty_orbital": {"eV": 6.12, "percent_on_the_guest": 6}}}}}, "structure": {"host": {"relaxed_in": "r²SCAN", "relaxed_by": "our DFT code", "cell": {"a": 10.17, "b": 6.315, "c": 7.464, "beta": 132.77}, "sites": [["In", "2a", 0, 0, 0], ["Al", "2a", 0.0872, 0, 0.6678], ["Al", "2a", 0.5008, 0, 0.0076], ["Al", "2a", 0.5767, 0, 0.6676], ["Al", "4b", 0.2497, 0.2528, 0.5039], ["Al", "4b", 0.3373, 0.2498, 0.1753], ["N", "2a", 0.2086, 0, 0.0022], ["N", "2a", 0.277, 0, 0.6695], ["N", "2a", 0.6919, 0, 0.0059], ["N", "2a", 0.7506, 0, 0.6437], ["N", "4b", 0.0273, 0.2674, 0.1858], ["N", "4b", 0.439, 0.2528, 0.5054]], "starting_structure": "an ordered model of a disordered alloy, made by putting other elements into a structure from the Materials Project or the Crystallography Open Database and relaxing it with the learned potential PET-OMat"}, "defect_in_r²SCAN": {"supercell_vectors_Å": [[-5.07, 6.315, 5.478], [5.07, 6.315, -5.478], [-5.1, 6.315, -5.481]], "the_16_nearest_atoms_from_the_guest_by_charge_Å": {"+2": [["N", 1.93, -0.11, 0.05], ["N", -0.39, -1.63, -0.97], ["N", -0.59, 0.0, 1.87], ["N", -0.57, 1.62, -0.97], ["N", -3.08, 0.1, 0.05], ["Al", -2.55, 0.0, 1.84], ["Al", -2.58, 1.6, -0.95], ["In", -2.56, -1.63, -0.99], ["Al", 0.13, 1.62, 2.75], ["Al", 0.02, -1.64, 2.75], ["Al", 2.62, -0.02, 1.85], ["Al", 0.08, 3.21, 0.02], ["Al", 2.62, -1.62, -0.95], ["Al", 0.07, -3.23, 0.02], ["In", 2.66, 1.61, -1.0], ["Al", 0.11, -1.6, -2.84]], "+1": [["N", -0.55, -0.09, 1.89], ["N", -0.58, 1.58, -1.09], ["N", 2.04, -0.27, -0.02], ["N", -0.25, -1.74, -1.08], ["N", -3.01, 0.0, -0.02], ["Al", -2.5, -0.1, 1.78], ["Al", 0.22, 1.53, 2.67], ["Al", 0.16, 3.09, -0.06], ["Al", -2.54, 1.51, -1.03], ["In", -2.4, -1.72, -1.06], ["Al", 0.09, -1.74, 2.69], ["Al", 2.7, -0.13, 1.75], ["In", 2.7, 1.46, -1.03], ["Al", 0.07, 1.49, -2.92], ["Al", 0.16, -3.3, -0.07], ["Al", 2.67, -1.74, -1.02]], "0": [["N", -0.45, 1.72, -1.04], ["N", -0.45, -0.01, 2.02], ["N", -0.09, -1.81, -1.08], ["N", 2.14, -0.23, 0.02], ["N", -2.9, 0.08, 0.05], ["In", -2.22, -1.64, -0.99], ["Al", -2.35, -0.05, 1.84], ["Al", -2.38, 1.57, -0.98], ["Al", 0.33, 1.56, 2.74], ["Al", 0.28, 3.16, -0.01], ["Al", 0.2, -1.65, 2.73], ["Al", 0.19, 1.56, -2.85], ["Al", 0.3, -3.28, -0.02], ["In", 2.78, 1.49, -0.97], ["Al", 2.78, -0.09, 1.78], ["Al", 0.33, -1.67, -2.87]]}}}, "notes": {"on all the methods": ["Charges from +2 to −4 were calculated, in a supercell of 64 atoms whose images lie 9.8 Å apart. There, at one mean-value k-point, away from Γ, VASP relaxed 152 defect structures with PBEsol, and then, with r²SCAN, the best at each charge that the defect held. A relaxation stops, often at its first step in the second functional, once it is predicted to gain under 4 meV more in the first or 8 meV in the second (16 after its first step), and that gain is counted. One that runs out of steps may have up to 50 meV left. The size correction (after Kumagai and Oba) uses a static permittivity of 8.3 to 9.5 by axis. Of the structures in PBEsol, 16 began from random distortions on the reported site, at charges of +2, +1, 0 and −1. Where PBEsol left other forms near the best there, the lowest few were relaxed in r²SCAN too. Last, five in PBEsol began from the best structure of a nearby charge. That stage found no clearly lower state that is counted. Each of three sites of Al had its own search through the charges. The numbers here are for the site Al5, on which the defect costs least in r²SCAN, to within 0.05 eV, at a charge of 0. Of the five sites that Al has, only three were calculated.", "The levels on the other sites are only for information, and are from r²SCAN's energies in the first supercell, counted from HSE06's valence-band top. On Al4 it costs as much in mid-gap, and has (+2/+1) at 3.27 eV; (+1/0) at 4.03 eV. On Al1 it costs 0.07 eV more in mid-gap, and has (+2/+1) at 3.22 eV; (+1/0) at 3.90 eV.", "Only the nearest neighbours are listed, so longer bonds may be left out.", "An element's sites are numbered in the order in which the structure lists them.", "Every value leaves out spin–orbit coupling, which in r²SCAN hardly changes the host's gap. It is strong in the 5d shell of Ta, so any level or spin that involves that shell is less sure.", "The host was relaxed with its symmetry kept. On a coarser k-mesh that both codes took, VASP's gap with the supercell's PAW files differs from our DFT code's in HSE06 by −0.011 eV (−0.2%), and in DD-RSH-CAM by −0.041 eV (−0.8%). The conduction-band bottom is set by our DFT code's gap, so depths below it from VASP's cells would change by as much against VASP's own.", "DD-RSH-CAM's share of exact exchange comes from the electronic permittivity in r²SCAN, and wasn't made self-consistent. Fitted to the screening in the random-phase approximation on r²SCAN's bands, its inverse range is 1.43 Å⁻¹.", "The search can still miss a lower structure. In 91 settled defects of a random sample, twelve further random starting structures at each charge that they held lowered the least energy at some Fermi level by over 0.1 eV in 11, in r²SCAN's first supercell. The median of those falls was 0.4 eV (17% of the gap), and the largest 1.9 eV. Counting unstable charges too, 27 of 424 states fell by over 0.1 eV. This record's values include no such further random structures.", "To scale any error here, 0.1 eV is 2.2% of this crystal's gap in HSE06. The tests and other runs of ours that the methods' notes cite mostly used earlier builds of the programs."], "on r²SCAN": ["Aligned by the mean electrostatic potential, HSE06's valence-band top lies 0.63 eV below r²SCAN's, and its conduction-band bottom 0.09 eV above r²SCAN's, whose gap is 3.81 eV with the supercell's settings. Unless it is said below, a deep level stays put while those edges move, so its depth changes by that edge's shift.", "With r²SCAN, VASP also relaxed the states that are stable or nearly so in a larger supercell, of 128 atoms whose images lie 12.0 Å apart, and corrected them likewise. That changed their energies by −0.03 eV at +2, −0.02 eV at +1, +0.01 eV at 0 and 0.00 eV at −1. The results include those changes, while the structures and the relaxation that follows a capture are the first cell's. Any other charge takes the change of the nearest one that was repeated. Counting from the valence-band top, the first cell alone gave (+2/+1) at 3.20 eV; (+1/0) at 3.90 eV.", "No negative state was found to be stable in the gap (though the crossing (0/−1) lies only 0.09 eV inside the conduction band).", "At a charge of +2, it has 4 N at 1.93 to 1.97 Å, where Al had 4 N at 1.88 to 1.93 Å. At a charge of +1, with one unpaired electron and 78% of the atoms' spin on one Ta, it has 4 N at 1.97 to 2.06 Å, where Al had 4 N at 1.88 to 1.93 Å. At a charge of 0, with two unpaired electrons and 82% of the atoms' spin on one Ta, it has 4 N at 2.06 to 2.16 Å, where Al had 4 N at 1.88 to 1.93 Å, and lies 0.3 Å off the site.", "At a charge of −2 it or the atoms near it can rearrange, but the best such structure that was found misses being stable by 0.69 eV where it comes nearest: it has 4 N at 1.97 to 2.26 Å, where Al had 4 N at 1.88 to 1.93 Å, and lies 0.4 Å off the site, and one N atom has moved 0.7 Å off its site.", "By these energies the crystal can't form from N₂ at 1000 K and 1 bar (−1.03 eV for N), so, of the growths that its competing phases allow, the one that needs the least of that gas is taken, whether or not it is the best. These energies put the crystal 45 meV per atom above its competing phases of other formulas, so it is taken as level with them, which narrows the chemical potentials' range or fixes them.", "At a charge of +1 the defect can capture a hole from the valence-band top, which frees 3.22 eV. The atoms then move, by 2.5 amu^½ Å in mass-weighted distance, and give 0.93 eV to phonons, so the emission peaks at 2.29 eV. Of that relaxation, 0.23 eV is the correction for the cell's size, mostly for the ions' polarisation beyond it. The motion and its forces are only those within the cell. By the forces that set off that motion, the phonons' mean energy is 74 meV, and so the Huang–Rhys factor is 13. That makes the band 0.62 eV wide at half its height in the cold, and 0.65 eV at 300 K. The two states' parabolas cross 1.4 eV up, which is the classical barrier to capture without light. Any error in HSE06's gap passes into these energies. Stiff modes rule the phonons' mean energy, so the Huang–Rhys factor is a lower bound. This isn't the light of a transition within Ta's own d or f shells, which wasn't calculated. In our tests of an earlier version of this method in GaN, emission peaks were 0.15 to 0.9 eV too low, or 4 to 26% of its gap.", "Where Ta has a partly filled d or f shell, its levels are less sure, since r²SCAN misplaces such a shell.", "With the Fermi level at the valence-band top, the formation energy is 19.52 eV at a charge of −3 and 25.35 eV at −4. By these runs those charges are never stable, and in a larger cell the defect may not keep them.", "With the Fermi level less than 1.49 eV above the valence-band top its energy is below zero, so it would form until it had pushed the Fermi level back.", "HSE06 often makes so wide a gap too narrow, by a few tenths of an eV or, in the widest, by over 2 eV, so levels may lie further from one edge or both than is given, and one just inside the true gap may be missed. The edges' error also passes into the formation energies of charged states, and of those with a shallow or localised carrier.", "The chemical potentials rest on energies at 0 K in r²SCAN, by our DFT code, of the elements, the host and any competing phases, each relaxed within its symmetry and searched for lower magnetic states in small cells. Those phases were picked from lists of known and predicted crystals by earlier calculations and learned potentials' estimates, so one may have been missed. Unmeasured cells that seem to be only the host with a little of the guest weren't counted."], "on HSE06": ["Our DFT code then relaxed the perfect cell and nine of the defect's structures in HSE06, on the same lattice. The perfect cell's atoms moved by up to 0.01 Å, which gained 0.01 eV, and the defect's structures were given the same moves beforehand. The valence-band top and the gap of 4.54 eV are HSE06's by our DFT code for the crystal's own cell, whose atoms were relaxed likewise, but on a k-mesh and with its symmetry kept. That widened the gap by 0.01 eV.", "At each structure's end our DFT code searched for a lower electronic state, with the net spin free. The atoms were held in that search, so it can miss a state that is lower only once they have moved. For the states that count it found none more than 0.03 eV lower.", "With r²SCAN, VASP also relaxed the states that are stable or nearly so in a larger supercell, of 128 atoms whose images lie 12.0 Å apart, and corrected them likewise. That changed their energies by −0.03 eV at +2, −0.02 eV at +1, +0.01 eV at 0 and 0.00 eV at −1. HSE06 wasn't run in that cell, and its energies at those charges are given the same changes. Any other charge takes the change of the nearest one that was repeated.", "As the Fermi level rises through the gap, the defect's charge goes from +2 to +1, then 0. (+2/+1) lies 3.15 eV above the valence-band top and 1.39 eV below the conduction-band bottom. (+1/0) lies 3.86 eV above the valence-band top and 0.68 eV below the conduction-band bottom. No negative state was found to be stable in the gap (though the crossing (0/−1) lies only 0.06 eV inside the conduction band).", "Counting from the valence-band top, the study from r²SCAN's energies, in HSE06's gap of 4.53 eV on r²SCAN's structure, has (+2/+1) at 3.22 eV; (+1/0) at 3.93 eV.", "At a charge of +2, it has 4 N at 1.92 to 1.96 Å, where Al had 4 N at 1.89 to 1.93 Å. At a charge of +1, with one unpaired electron and 62% of the atoms' spin on one Ta, it has 4 N at 1.96 to 2.05 Å, where Al had 4 N at 1.89 to 1.93 Å. At a charge of 0, with two unpaired electrons and 63% of the atoms' spin on one Ta, it has 4 N at 2.05 to 2.15 Å, where Al had 4 N at 1.89 to 1.93 Å, and lies 0.3 Å off the site.", "At a charge of −2 it can rearrange, but the best such structure that was found misses being stable by 0.55 eV where it comes nearest: it has 4 N at 1.96 to 2.27 Å, where Al had 4 N at 1.89 to 1.93 Å, and lies 0.4 Å off the site, and one N atom has moved 0.8 Å off its site.", "The defect's own relaxation in HSE06 gained 0.01 eV at +2, 0.02 eV at +1, 0.03 eV at 0, 0.02 eV at −1, 0.02 eV at −2, 0.01 eV at −3 and 0.02 eV at −4.", "At a charge of +1 the defect can capture a hole from the valence-band top, which frees 3.15 eV. The atoms then move, by 2.5 amu^½ Å in mass-weighted distance, and give 0.89 eV to phonons, so the emission peaks at 2.26 eV. Of that relaxation, 0.24 eV is the correction for the cell's size, mostly for the ions' polarisation beyond it. The motion and its forces are only those within the cell. By the forces that set off that motion, the phonons' mean energy is 76 meV, and so the Huang–Rhys factor is 12. That makes the band 0.61 eV wide at half its height in the cold, and 0.64 eV at 300 K. The two states' parabolas cross 1.4 eV up, which is the classical barrier to capture without light. Any error in HSE06's gap passes into these energies. Stiff modes rule the phonons' mean energy, so the Huang–Rhys factor is a lower bound. This isn't the light of a transition within Ta's own d or f shells, which wasn't calculated. This hybrid's light, as it's calculated here, wasn't checked against measurement.", "Where Ta has a partly filled d or f shell, its levels are less sure, since its starting structures and spins come from semilocal functionals, and a hybrid too can misplace such a shell.", "HSE06 often makes so wide a gap too narrow, by a few tenths of an eV or, in the widest, by over 2 eV, so levels may lie further from one edge or both than is given, and one just inside the true gap may be missed."], "on DD-RSH-CAM": ["Our DFT code then relaxed the perfect cell and ten of the defect's structures in DD-RSH-CAM, on the same lattice. The perfect cell's atoms moved by up to 0.01 Å, which gained 0.01 eV, and the defect's structures were given the same moves beforehand. The valence-band top and the gap of 5.22 eV are DD-RSH-CAM's by our DFT code for the crystal's own cell, whose atoms were relaxed likewise, but on a k-mesh and with its symmetry kept. That widened the gap by 0.01 eV. DD-RSH-CAM's share of exact exchange falls from 100% at short range to 22% at long range, which is the inverse of the crystal's electronic permittivity, and is half way between at 0.3 Å.", "At each structure's end our DFT code searched for a lower electronic state, with the net spin free. The atoms were held in that search, so it can miss a state that is lower only once they have moved. For the states that count it found none more than 0.03 eV lower.", "With r²SCAN, VASP also relaxed the states that are stable or nearly so in a larger supercell, of 128 atoms whose images lie 12.0 Å apart, and corrected them likewise. That changed their energies by −0.03 eV at +2, −0.02 eV at +1, +0.01 eV at 0 and 0.00 eV at −1. DD-RSH-CAM wasn't run in that cell, and its energies at those charges are given the same changes. Any other charge takes the change of the nearest one that was repeated.", "As the Fermi level rises through the gap, the defect's charge goes from +2 to +1, then 0. (+2/+1) lies 3.63 eV above the valence-band top and 1.58 eV below the conduction-band bottom. (+1/0) lies 4.34 eV above the valence-band top and 0.88 eV below the conduction-band bottom. No negative state was found to be stable in the gap (though the crossing (0/−1) lies only 0.02 eV inside the conduction band).", "Counting from the valence-band top, the study from r²SCAN's energies, in HSE06's gap of 4.5 eV, has (+2/+1) at 3.22 eV; (+1/0) at 3.93 eV. That puts (+2/+1) 1.31 eV and (+1/0) 0.60 eV below HSE06's conduction-band bottom.", "At a charge of +2, it has 4 N at 1.93 to 1.96 Å, where Al had 4 N at 1.88 to 1.94 Å. At a charge of +1, with one unpaired electron and 64% of the atoms' spin on one Ta, it has 4 N at 1.96 to 2.05 Å, where Al had 4 N at 1.88 to 1.94 Å. At a charge of 0, with two unpaired electrons and 65% of the atoms' spin on one Ta, it has 4 N at 2.05 to 2.15 Å, where Al had 4 N at 1.88 to 1.94 Å.", "At a charge of −2 it can rearrange, but the best such structure that was found misses being stable by 0.39 eV where it comes nearest: it has 4 N at 1.96 to 2.28 Å, where Al had 4 N at 1.88 to 1.94 Å, and lies 0.4 Å off the site, and one N atom has moved 0.8 Å off its site.", "The defect's own relaxation in DD-RSH-CAM gained 0.01 eV at +2, 0.02 eV at +1, 0.04 eV at 0, 0.03 eV at −1, 0.03 eV at −2, 0.03 eV at −3 and 0.03 eV at −4.", "At a charge of +1 the defect can capture a hole from the valence-band top, which frees 3.63 eV. The atoms then move, by 2.3 amu^½ Å in mass-weighted distance, and give 0.89 eV to phonons, so the emission peaks at 2.74 eV. Of that relaxation, 0.24 eV is the correction for the cell's size, mostly for the ions' polarisation beyond it. The motion and its forces are only those within the cell. By the forces that set off that motion, the phonons' mean energy is 79 meV, and so the Huang–Rhys factor is 11. That makes the band 0.62 eV wide at half its height in the cold, and 0.66 eV at 300 K. The two states' parabolas cross 2.1 eV up, which is the classical barrier to capture without light. Any error in DD-RSH-CAM's gap passes into these energies. Stiff modes rule the phonons' mean energy, so the Huang–Rhys factor is a lower bound. This isn't the light of a transition within Ta's own d or f shells, which wasn't calculated. This hybrid's light, as it's calculated here, wasn't checked against measurement.", "Where Ta has a partly filled d or f shell, its levels are less sure, since its starting structures and spins come from semilocal functionals, and a hybrid too can misplace such a shell."]}, "run_times": ["HSE06 single point, with a search for lower states, in our DFT code, 2 runs (64 atoms): 59 to 89 s each on 8 vCPUs (AMD EPYC).", "HSE06 relaxation, with a search for lower states, in our DFT code, 10 runs (64 atoms): 68 to 898 s each on 8 vCPUs (AMD EPYC, Intel Xeon).", "HSE06 band edges of the host in our DFT code (16 atoms): 20 s on 16 vCPUs (AMD EPYC).", "HSE06 relaxation of the host's own cell in our DFT code (16 atoms): 82 s on 8 vCPUs (Intel Xeon).", "HSE06 band edges of the host in our DFT code (16 atoms): 69 s on 8 vCPUs (Intel Xeon).", "DD-RSH-CAM single point, with a search for lower states, in our DFT code, 2 runs (64 atoms): 185 to 201 s each on 8 vCPUs (AMD EPYC, Intel Xeon).", "DD-RSH-CAM relaxation, with a search for lower states, in our DFT code, 11 runs (64 atoms): 85 to 2,974 s each on 8 vCPUs (AMD EPYC, Intel Xeon).", "DD-RSH-CAM band edges of the host in our DFT code (16 atoms): 29 s on 16 vCPUs (AMD EPYC).", "DD-RSH-CAM relaxation of the host's own cell in our DFT code (16 atoms): 123 s on 8 vCPUs (Intel Xeon).", "DD-RSH-CAM band edges of the host in our DFT code (16 atoms): 55 s on 8 vCPUs (Intel Xeon).", "HSE06 single point of a reference in our DFT code, 2 runs (1 atoms): 12 to 34 s each on 8 vCPUs (AMD EPYC).", "r²SCAN single point, with a search for lower states, in our DFT code, 4 runs (64 atoms): 17 to 79 s each on 8 vCPUs (AMD EPYC, Intel Xeon).", "r²SCAN single point of a reference in our DFT code, 2 runs (1 atoms): 3 to 5 s each on 8 vCPUs (AMD EPYC).", "G₀W₀ of the host in our DFT code (16 atoms): 14 s on 16 vCPUs (AMD EPYC).", "G₀W₀ of a doped supercell in our DFT code (64 atoms): 33 s on 16 vCPUs (Intel Xeon)."]}